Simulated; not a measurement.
{"material": "amorphous W₅₆N₃₉Pd₅", "nominal_atomic_percent": {"N": 39.0, "Pd": 5.0, "W": 56.0}, "how_its_cells_were_made": "The learned potential PET-MAD-S 1.6 cooled 6 melts of about 100 atoms (starting temperature 3900 to 4200 K) at 85 to 92 K/ps, with its pressure corrected to DFT's, to 45% of their starting temperature, and then to 300 K in a few ps. VASP, in r²SCAN at one k-point, without spin, then relaxed each glass's atoms and volume at 0 K. Springs keep nitrogen atoms from pairing while a cell is hot, so a real melt might lose that nitrogen as gas. So fast a quench leaves more disorder than a real glass has, and the composition may really crystallise or unmix.", "cell": "Number 3 of 5. One cell's values scatter about the glass's.", "atoms_in_the_cell": {"N": 40, "Pd": 5, "W": 57}, "structure": {"method": "A learned potential's quench, relaxed in r²SCAN by VASP.", "cubic_cell_side_angstrom": 11.032, "positions_angstrom": {"N": [[6.77, 6.7, 10.29], [4.43, 9.34, 8.07], [10.56, 2.25, 2.4], [2.31, 5.43, 10.03], [8.76, 8.64, 1.27], [4.14, 7.58, 10.69], [4.25, 1.03, 8.67], [9.04, 9.89, 6.28], [7.1, 9.48, 8.99], [9.72, 7.74, 9.92], [1.48, 8.0, 9.39], [2.69, 2.84, 9.87], [3.14, 9.55, 2.72], [9.74, 10.55, 8.97], [0.09, 9.97, 0.12], [10.11, 4.96, 10.91], [6.57, 2.69, 3.84], [0.89, 3.67, 5.49], [2.62, 2.75, 3.79], [0.09, 8.63, 7.23], [5.07, 1.51, 0.76], [6.72, 10.29, 4.39], [0.52, 2.02, 9.26], [1.76, 6.41, 4.04], [0.16, 4.59, 2.53], [5.2, 4.96, 4.39], [1.22, 6.08, 6.75], [5.06, 4.28, 1.47], [2.37, 1.25, 1.17], [1.16, 6.82, 0.87], [10.36, 5.28, 8.46], [8.77, 1.19, 0.51], [4.84, 7.96, 4.65], [2.51, 4.31, 1.44], [5.37, 7.19, 7.1], [5.61, 10.26, 2.02], [8.96, 3.61, 5.58], [2.13, 10.7, 9.33], [3.84, 6.67, 2.39], [7.74, 3.62, 1.17]], "Pd": [[5.96, 7.09, 1.73], [7.31, 1.75, 7.49], [7.43, 6.54, 7.13], [3.91, 0.21, 5.96], [8.6, 8.11, 5.21]], "W": [[1.35, 7.77, 5.58], [3.91, 8.46, 6.39], [2.2, 4.21, 6.8], [10.58, 3.52, 4.15], [3.25, 8.95, 9.49], [7.35, 9.39, 2.56], [5.75, 10.81, 8.27], [4.22, 9.15, 0.97], [0.4, 6.39, 10.11], [0.51, 9.73, 8.96], [6.74, 0.55, 1.0], [4.43, 3.02, 4.57], [6.37, 4.86, 11.01], [6.33, 1.14, 5.04], [5.79, 2.01, 9.84], [2.02, 9.99, 4.48], [1.1, 3.89, 9.1], [8.18, 2.86, 10.29], [3.73, 2.93, 0.58], [10.72, 8.22, 0.95], [2.41, 6.51, 8.23], [2.0, 7.79, 2.35], [10.27, 6.61, 6.96], [1.37, 10.29, 1.67], [4.9, 9.82, 3.88], [3.64, 6.35, 4.38], [3.69, 5.71, 0.67], [3.11, 0.85, 3.14], [1.45, 2.95, 2.18], [0.06, 10.48, 6.3], [4.75, 5.38, 6.59], [3.6, 0.37, 10.68], [10.68, 8.93, 3.57], [10.85, 6.28, 3.63], [8.88, 5.49, 4.98], [2.25, 1.5, 8.25], [1.67, 1.8, 5.36], [6.68, 4.46, 2.81], [4.61, 2.51, 7.14], [8.69, 10.64, 4.51], [8.47, 6.93, 2.54], [9.43, 10.6, 1.44], [9.35, 1.71, 5.75], [8.99, 8.73, 8.03], [10.92, 0.69, 3.54], [10.1, 1.44, 8.25], [6.57, 4.25, 8.37], [7.82, 8.36, 10.53], [9.36, 4.74, 1.62], [8.04, 0.18, 9.76], [8.67, 5.87, 9.69], [6.81, 3.92, 5.65], [6.55, 6.6, 4.31], [9.09, 3.94, 7.64], [3.93, 4.33, 9.18], [5.2, 6.8, 9.01], [8.42, 2.07, 2.49]]}}, "density": {"method": "The volume that VASP's r²SCAN gave after the learned potential's quench.", "known_error": "Against 31 measured amorphous metals it was 3% high on average, and its root-mean-square error in a change was 9%.", "g_per_cm3": 14.3}, "resistivity": {"method": "Calculated by the Kubo–Greenwood formula, in r²SCAN without spin, by our plane-wave PAW DFT code, at 500 eV on a shifted 3×3×3 mesh. The formula's delta function is broadened to a half-width of 0.1 eV at 1/e of its height. The conductivity is averaged over the axes. The structure is VASP's relaxed one, with no thermal motion, so the temperature enters only by the Fermi function. Spin–orbit coupling, localisation beyond the cell, and a real sample's impurities, voids and surfaces are left out.", "known_error": "It narrowly missed our bar on 93 measured amorphous metals with under 40% of Mn, Fe and Co. It was about 10% low on average, and the root-mean-square error of the logarithm was 26% (32% among films), against 53% for one constant. By a split made afterwards, the 71 that are based on transition metals give 21% against 28%, with 83% of clearly different pairs in the right order, where our bar is 85%. All ten that measure over 300 µΩ cm came out at 0.4 to 0.7 of that. Only one of the 93 held nitrogen, and none was a boride or phosphide of an early transition metal.", "cautions": ["Some of these results are doubtful; see the notes after them."], "at_300_k_microohm_cm": 279.0, "at_other_broadenings_microohm_cm": {"0.05 eV": 307.0, "0.2 eV": 275.0, "0.4 eV": 243.0}, "notes_on_the_results": {"cautions": ["In this cell, the program found no broadening at which the conductivity is level at 300 K.", "The ten checked alloys that were calculated at over 200 µΩ cm came out at 0.5 to 1.4 of their measured values, and mostly too low."]}}, "density_of_states": {"method": "Our sums over the same levels, in r²SCAN without spin, by our plane-wave PAW DFT code, each broadened by exp(−x²/s²) with s = 0.15 eV, and counting both spins.", "known_error": "It wasn't checked against measurements. A measured Sommerfeld coefficient is larger than the bare one, by the electrons' coupling to vibrations and spins.", "at_the_fermi_level_per_ev_and_atom": 0.39}, "run_times": ["r²SCAN ground state and Kubo–Greenwood sums in our DFT code (102 atoms): 182 s on 16 vCPUs (AMD EPYC)."]}